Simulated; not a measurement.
{"formula": "BaSm2Ti3O10", "space_group": "Cmcm", "property": "dielectric response", "method": {"name": "r²SCAN perturbation theory, at 0 K", "program": "our DFT code", "known_error": "In our tests against measurements, in r²SCAN, electronic permittivities under 5, in transition metals' compounds, were typically 10% off (4 crystals); in oxides with 4f in the core, three electronic ones were within 7%."}, "notes": ["The indices and the reflectance, at normal incidence, hold well below the gap and above the vibrations, and the polarisability is by Clausius and Mossotti's relation. A single permittivity is a mean over directions, and the single index and the reflectance follow from the mean electronic permittivity. The principal indices are listed lowest first, and the birefringence is their spread.", "Tensors have x along a and y in the plane of a and b, and a Born tensor is that of the atom at its site's listed position, with a row for each direction of the field. An element's sites are numbered in the structure's order.", "The listed frequencies are harmonic, at Γ and transverse, with each degenerate set given once, and a negative one is imaginary. Stability away from Γ wasn't calculated.", "The remaining notes are on the crystal's structure and ground state.", "Sm is calculated as trivalent, with its 4f electrons held in the core, so their moment and levels are left out. Its PAW file is pslibrary's, regenerated with an added f projector that was set by agreement with VASP.", "Sm's empty 4f level may really lie below the conduction band, and narrow the gap.", "The gap in r²SCAN is usually too narrow, unless a real 4f level lies inside it."], "caution": "Some of these results are doubtful; see the notes after them.", "values": {"static_permittivity": null, "electronic_permittivity": 4.93, "ionic_permittivity": null, "refractive_index": 2.22, "principal_refractive_indices": [2.165, 2.232, 2.26], "birefringence": 0.095, "reflectance_below_the_gap": 0.143, "electronic_polarisability_Å3_per_formula_unit": 28.0, "static_permittivity_tensor": null, "electronic_permittivity_tensor": [[4.98, 0, 0], [0, 4.69, 0], [0, 0, 5.11]], "born_charges_e": [{"site": "Ba", "mean": 2.97, "tensor": [[2.48, 0, 0], [0, 3.49, 0], [0, 0, 2.96]]}, {"site": "Sm1", "mean": 4.03, "tensor": [[4.5, 0, 0], [0, 3.72, 0], [0, 0, 3.89]]}, {"site": "Sm2", "mean": 3.92, "tensor": [[4.35, 0, 0], [0, 2.99, 0], [0, 0, 4.44]]}, {"site": "Ti1", "mean": 6.06, "tensor": [[6.75, 0, 0], [0, 5.23, 0.16], [0, -0.13, 6.19]]}, {"site": "Ti2", "mean": 5.44, "tensor": [[5.29, 0, 0], [0, 5.07, 0.29], [0, -0.18, 5.96]]}, {"site": "O1", "mean": -3.0, "tensor": [[-5.43, 0, 0], [0, -1.6, 0.11], [0, 0.1, -1.96]]}, {"site": "O2", "mean": -2.87, "tensor": [[-1.68, 0, 0], [0, -1.71, 0], [0, 0, -5.21]]}, {"site": "O3", "mean": -2.89, "tensor": [[-2.43, 0, 0], [0, -1.84, 0], [0, 0, -4.4]]}, {"site": "O4", "mean": -3.0, "tensor": [[-2.37, 0, 0], [0, -1.77, 0], [0, 0, -4.87]]}, {"site": "O5", "mean": -2.82, "tensor": [[-2.53, 0, 0], [0, -3.58, -0.29], [0, -0.54, -2.35]]}, {"site": "O6", "mean": -2.46, "tensor": [[-1.46, 0, 0], [0, -4.06, -0.28], [0, -0.54, -1.86]]}, {"site": "O7", "mean": -2.77, "tensor": [[-4.37, 0, 0], [0, -1.68, 0.06], [0, -0.07, -2.27]]}], "infrared_active_frequencies_cm-1": [-74, 71, 72, 74, 83, 87, 88, 143, 143, 160, 165, 166, 180, 185, 203, 209, 219, 222, 238, 255, 280, 290, 296, 300, 304, 317, 348, 349, 374, 392, 395, 397, 449, 470, 504, 511, 526, 549, 549, 564, 582, 609, 653, 789, 830], "permittivity_that_each_adds": null, "other_optical_frequencies_cm-1": [45, 67, 75, 90, 92, 99, 109, 119, 144, 144, 158, 161, 170, 174, 218, 231, 238, 256, 265, 269, 277, 281, 292, 298, 301, 308, 323, 329, 346, 352, 362, 375, 386, 406, 475, 504, 513, 518, 531, 536, 540, 554, 562, 679, 685, 745, 792, 875], "highest_polar_longitudinal_frequency_cm-1": 878}, "structure": {"cell": {"a": 3.88, "b": 28.057, "c": 7.603}, "sites": [["Ba", "4c", 0, 0.2565, 0.25], ["Sm", "4c", 0, 0.4273, 0.25], ["Sm", "4c", 0, 0.5805, 0.25], ["Ti", "4a", 0, 0, 0], ["Ti", "8f", 0, 0.1454, 0.5053], ["O", "4b", 0, 0.5, 0], ["O", "4c", 0, 0.1472, 0.25], ["O", "4c", 0, 0.8787, 0.25], ["O", "4c", 0, 0.9812, 0.25], ["O", "8f", 0, 0.0664, 0.0599], ["O", "8f", 0, 0.2068, 0.5481], ["O", "8f", 0, 0.3705, 0.008]], "relaxed_in": "r²SCAN", "starting_structure": "a calculated one from the Materials Project"}, "ground_state": {"method": "r²SCAN", "program": "our DFT code", "energy_above_hull_meV_per_atom": 18, "magnetic_order_without_4f_moments": "none"}, "notes_on_the_results": {"notes": ["The static permittivity is too unsure to count as a result. A vibration at Γ is imaginary, at 74i cm⁻¹, so in r²SCAN the crystal would distort, unless zero-point motion or heat holds it. The ions' response holds only at a minimum. Moving the atoms along the vibration at 74i cm⁻¹ would lower the space group to Cmc2_1. From the electrons and the real vibrations alone, the static permittivity would be 49.5 along a, 25.8 along b and 37.8 along c, with a mean of 37.7. That leaves out a polar vibration that came out imaginary or at zero, so a real crystal's value may be far higher for a field along that vibration's dipole.", "The lowest optical vibration's kinetic energy is 60% O and 36% Sm, and the highest one's 74% O and 26% Ti.", "By site, the lowest vibration's kinetic energy is 36% Sm1, 32% O1, 15% O5 and 12% O4.", "The structure's symmetry forbids piezoelectricity."]}, "run_times": {"this_property": ["Our DFT code, r²SCAN DFPT Γ-point phonons, permittivity and Born charges with their ground state (32 atoms, 60 k-points, 120-point k-mesh for the field's response in a reduced basis): 4.1 h on 16 vCPUs (Intel Xeon)."]}}